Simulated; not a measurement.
{"formula": "Li4Au2InAl", "space_group": "P-4m2", "property": "Bader charges", "method": {"name": "r²SCAN, with Bader's analysis of the density", "program": "our DFT code", "known_error": "In our tests on over 100 crystals, our DFT code's and VASP's mean charges of an element differed by 0.01 e in the median, and by about 0.3 e at most, in perchlorates, where our DFT code's match a calculation with all the electrons."}, "notes": ["A Bader charge is not an oxidation state: in a salt it's usually smaller, and in an alloy it also counts how the atoms share the space.", "Our own script averages the atoms' charges, and gives any maximum of the density on a bond between two like atoms of a non-metal or metalloid to those atoms.", "Electrons between the atoms, as in an electride, count as an atom's unless the density has a maximum there.", "The values leave out spin–orbit coupling."], "structure": {"cell": {"a": 4.423, "c": 6.479}, "sites": [["Li", "1a", 0, 0, 0], ["Li", "1c", 0.5, 0.5, 0.5], ["Li", "2g", 0, 0.5, 0.264], ["Au", "2g", 0, 0.5, 0.7242], ["In", "1b", 0.5, 0.5, 0], ["Al", "1d", 0, 0, 0.5]], "relaxed_in": "r²SCAN", "starting_structure": "a calculated one from the Open Quantum Materials Database"}, "values": {"mean_charges_e": {"Li": 0.85, "Au": -2.22, "In": -0.19, "Al": 1.22}, "mean_basin_volumes_Å3": {"Li": 3.6, "Au": 36.6, "In": 26.9, "Al": 12.4}}, "ground_state": {"method": "r²SCAN", "program": "our DFT code", "energy_above_hull_meV_per_atom": 0, "magnetic_order": "none"}, "run_times": {"this_property": ["Our DFT code, r²SCAN single point with Bader charges (8 atoms, 720 k-points): 30 s on 4 vCPUs (Intel Xeon)."]}}